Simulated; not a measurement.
{"formula": "Mg2SnVO6", "space_group": "P1", "property": "lattice thermal conductivity", "of": {"temperature_K": 600}, "method": {"name": "the phonons' Boltzmann equation with three-phonon, four-phonon and isotope scattering but none by spins, and wave-like tunnelling between branches, on forces from r²SCAN+U", "program": "The DFT code, phono3py 4.13 and FourPhonon 1.3, with our own scripts for the force constants", "known_error": "In our test of r²SCAN near 300 K on 44 crystals that are bonded in three dimensions, it lay typically 13% above single crystals' measured values and 50% above polycrystals', and one in ten was off by a factor of 2. None of those was a metal or a magnet, or held hydrogen."}, "notes": ["The crystal is taken as perfectly ordered, and any mixing of its elements on one kind of site, as in a solid solution, would usually lower the conductivity, and greatly if their masses differ widely.", "The conductivity is a mean over directions, for the perfect lattice as it is at 0 K, whether or not that survives to this temperature.", "The force constants were fitted to the forces in 296 randomly displaced supercells, with Born charges found by perturbation theory with PBEsol+U, on the crystal as relaxed in that, with a U of 2.4 eV on V.", "The forces are those of the ferromagnetic state that was calculated, at 0 K. Heat that the spins carry is left out, and so is their scattering of phonons. That scattering would lower the lattice's part, above all where the spins are disordered. In our test at 300 K, MnF₂, MnO and MnTe, and NiO and Fe₂O₃ with a U, came out at 0.7 to 1.4 times their measured conductivities, but Cr₂O₃ at 3.4 times.", "The strongest bonds set the cubic forces' share, which says little of a loosely held atom.", "The carriers' medians are weighted by the heat that each mode carries, and that of the free path needn't be the product of the other two. These medians follow whichever modes still carry the heat, so more scattering can raise them.", "Branches are counted from the lowest at each wavevector.", "The phonons' mesh has 1,089 wavevectors, and a listed mode's share of the heat is that of all its equivalent wavevectors together. The modes nearest Γ also stand for the longer waves that the mesh misses, so their shares, and those of the lowest frequencies, depend on the mesh.", "Tunnelling between branches is in the conductivity, and is left out of the shares of the heat and of the medians.", "An element's sites are numbered in the order in which the structure lists them.", "The heat capacity and the diffusivity too are the vibrations' alone.", "Wavevectors q are in the reciprocal axes of the conventional cell.", "The values leave out spin–orbit coupling.", "The remaining notes are on the crystal's structure and ground state.", "r²SCAN+U can choose the wrong magnetic order, or give one to a crystal that really has none.", "A U can give moments to a compound with one d electron that really has none, as it does the metal SrVO₃, and VO₂, whose ions really pair."], "structure": {"cell": {"a": 5.107, "b": 5.133, "c": 5.451, "alpha": 62.19, "beta": 62.4, "gamma": 60.71}, "sites": [["Mg", "1a", 0, 0, 0], ["Mg", "1a", 0.4945, 0.5075, 0.5037], ["Sn", "1a", 0.791, 0.7901, 0.6346], ["V", "1a", 0.2914, 0.2998, 0.1275], ["O", "1a", 0.088, 0.4002, 0.8375], ["O", "1a", 0.1776, 0.9257, 0.3249], ["O", "1a", 0.3938, 0.6885, 0.8293], ["O", "1a", 0.5479, 0.2015, 0.32], ["O", "1a", 0.6745, 0.0974, 0.8292], ["O", "1a", 0.9088, 0.5825, 0.3209]], "relaxed_in": "r²SCAN+U (U = 1 eV on V)", "starting_structure": "a calculated one from the Alexandria database"}, "values": {"conductivity_W_per_m_K": 4.7, "conductivity_by_axis_W_per_m_K": {"a": 4.8, "b": 4.8, "c": 4.7}, "principal_conductivities_W_per_m_K": [4.5, 4.7, 4.9], "isotopically_pure_conductivity_W_per_m_K": 4.7, "conductivity_in_100_nm_grains_W_per_m_K": 3.6, "frequency_below_which_heat_is_carried_in_100_nm_grains_cm-1": {"50%": 95, "90%": 309}, "percent_of_heat_by_the_lowest_three_branches_in_100_nm_grains": 82, "lattice_thermal_diffusivity_mm2_per_s": 1.3, "isochoric_heat_capacity_MJ_per_m3_K": 3.63, "heat_carriers": {"median_free_path_nm": 27, "median_speed_km_per_s": 4.2, "median_lifetime_ps": 5.2, "percent_of_heat_capacity_that_carries_half_the_heat": 0.42}, "frequency_below_which_heat_is_carried_cm-1": {"50%": 78, "90%": 229}, "percent_of_heat_by_frequency_cm-1": {"0 to 50": 21, "50 to 100": 43, "100 to 150": 22, "150 to 200": 2, "200 to 250": 2, "250 to 300": 2, "300 to 350": 2, "350 to 400": 2, "over 400": 3}, "percent_of_heat_by_branch": {"1": 27, "2": 33, "3": 27, "4": 1, "5": 1, "6": 1, "7 to 30": 9}, "modes_that_carry_the_most_heat": [{"branch": 3, "at": "q = (0, 0, 1/9)", "equivalent_wavevectors": 2, "frequency_cm-1": 62, "speed_km_per_s": 7.4, "lifetime_ps": 17, "percent_of_heat": 3.1}, {"branch": 3, "at": "q = (1/11, 0, 0)", "equivalent_wavevectors": 2, "frequency_cm-1": 57, "speed_km_per_s": 7.8, "lifetime_ps": 13, "percent_of_heat": 2.5}, {"branch": 3, "at": "q = (1/11, 1/11, 1/9)", "equivalent_wavevectors": 2, "frequency_cm-1": 63, "speed_km_per_s": 7.8, "lifetime_ps": 12, "percent_of_heat": 2.4}, {"branch": 3, "at": "q = (0, 1/11, 0)", "equivalent_wavevectors": 2, "frequency_cm-1": 56, "speed_km_per_s": 7.7, "lifetime_ps": 12, "percent_of_heat": 2.1}, {"branch": 2, "at": "q = (1/11, 1/11, 0)", "equivalent_wavevectors": 2, "frequency_cm-1": 39, "speed_km_per_s": 4.4, "lifetime_ps": 34, "percent_of_heat": 2.0}, {"branch": 1, "at": "q = (0, 1/11, 1/9)", "equivalent_wavevectors": 2, "frequency_cm-1": 38, "speed_km_per_s": 4.3, "lifetime_ps": 32, "percent_of_heat": 1.8}, {"branch": 1, "at": "q = (1/11, 1/11, 0)", "equivalent_wavevectors": 2, "frequency_cm-1": 34, "speed_km_per_s": 4.6, "lifetime_ps": 28, "percent_of_heat": 1.8}, {"branch": 2, "at": "q = (1/11, 1/11, 1/9)", "equivalent_wavevectors": 2, "frequency_cm-1": 36, "speed_km_per_s": 4.4, "lifetime_ps": 27, "percent_of_heat": 1.8}], "heat_capacity_weighted_anharmonic_linewidth_percent_of_frequency": 3.5, "cubic_forces_at_classical_thermal_displacements_percent_of_harmonic": 22, "four_phonon_percent_of_heat_carrying_phonons_scattering": 6, "tunnelling_percent_of_conductivity": 15}, "ground_state": {"method": "r²SCAN+U", "program": "dft", "energy_above_hull_meV_per_atom": 52, "magnetic_order": "ferromagnetic"}, "notes_on_the_results": {"notes": ["The direction of the lowest principal value lies 35° from the normal to a and c.", "The conductivity would be 6% higher without four-phonon scattering, and unchanged in the relaxation-time approximation.", "Our own correction for the longest sound waves, which phono3py's mesh samples poorly, gives 14% of the conductivity.", "The grains' walls are taken to scatter every phonon. The conductivity in grains includes 0.71 W/(m K) of tunnelling, which was calculated again with the walls' scattering added to the modes' widths.", "Tunnelling isn't calculated again for the mean values without four-phonon scattering and with one isotope of each element, but is held at 0.71 W/(m K).", "By the fitted force constants, the lowest optical mode at Γ is 203 cm⁻¹, with 46% of its kinetic energy on Sn, 28% on O and 18% on Mg (14% on Mg2); and the lowest mode of the waves that double the cell, at q = (0, 1/2, 1/2), is 120 cm⁻¹, with 73% of its kinetic energy on Sn and 14% on O. A mode can be low because its atoms are heavy, so these shares needn't show which atom is held most loosely.", "A separate calculation of its harmonic spectrum, by frozen waves, found no imaginary mode at its own wavevectors."]}, "run_times": {"this_property": ["Drawing of randomly displaced supercells: 4 s on 4 vCPUs (AMD EPYC).", "r²SCAN+U single point, 300 runs (spin-polarised): from 13 s (30 atoms, 18 k-points) to 83 s (50 atoms, 12 k-points) on 16 vCPUs (AMD EPYC), summing to 2.3 h.", "PBEsol+U single point, 4 runs (10 atoms, spin-polarised): from 7 s (48 k-points, light settings) to 20 s (108 k-points) on 4 vCPUs (AMD EPYC), summing to 53 s.", "PBEsol+U search for the lowest filling of the orbitals, 2 runs (10 atoms, 3×3×3 k-mesh, spin-polarised, light settings): 8 to 26 s each on 4 vCPUs (AMD EPYC).", "PBEsol+U relaxation, 2 runs (10 atoms, spin-polarised): 17 s (108 k-points, 8 steps) and 22 s (392 k-points, 2 steps) on 16 vCPUs (AMD EPYC).", "PBEsol+U single point with band energies, 2 runs (10 atoms, 392 k-points, spin-polarised): 21 s (bands at 22 k-points) and 27 s (bands at 263 k-points) on 16 vCPUs (AMD EPYC).", "PBEsol+U DFPT permittivity and Born charges with their ground state (10 atoms, 6×6×6 k-mesh, further k-points of its own for the field's response, spin-polarised): 70 s on 16 vCPUs (AMD EPYC).", "phono3py and FourPhonon, phonon Boltzmann transport with three-phonon scattering and randomly sampled four-phonon processes, after a fit of force constants to given forces (10 atoms, 1,089 three-phonon q-points): 22 min on 16 vCPUs (AMD EPYC).", "Together these used 43 vCPU-hours."]}}